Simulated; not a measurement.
{"formula": "K5AuP2", "space_group": "P6_3/mmc", "property": "point defect", "of": {"defect": "interstitial H"}, "method": {"name": "r²SCAN+rVV10 supercell at one k-point, searched from several starting structures in PBEsol, corrected for its size, and set against HSE06's band edges", "program": "VASP 6.6.1, with our DFT code for the band edges and the permittivity, and pydefect 0.10.1 for the correction", "known_error": "Hydrogen's levels were 0.07 eV from measured ones on average in eight semiconductors; formation energies were 0.5 eV off for Schottky and Frenkel pairs, nearly all in halides, and a like calculation of neutral oxygen vacancies was 0.8 eV off."}, "notes": ["Charges from +1 to −3 were calculated, in a supercell of 48 atoms whose images lie 9.7 Å apart. There, at one mean-value k-point, away from Γ, VASP relaxed 16 defect structures with PBEsol, and then, with r²SCAN+rVV10, the best at each charge that the defect held. A relaxation stops, often at its first step in the second functional, once it is predicted to gain under 4 meV more in the first or 8 meV in the second, and that gain is counted. One that runs out of steps may have up to 50 meV left. The size correction (after Kumagai and Oba) uses a static permittivity of 7.5 to 19.8 by axis.", "H₂ is taken as no richer than at 1000 K and 1 bar, and all else is at 0 K."], "caution": "Some of these results are doubtful; see the notes after them.", "structure": {"cell": {"a": 5.597, "c": 18.645}, "sites": [["K", "2c", "1/3", "2/3", 0.25], ["K", "4e", 0, 0, 0.1466], ["K", "4f", "1/3", "2/3", 0.049], ["Au", "2d", "1/3", "2/3", 0.75], ["P", "4f", "1/3", "2/3", 0.6221]], "relaxed_in": "r²SCAN+rVV10", "starting_structure": "a measured one from the Crystallography Open Database"}, "values": {"host_band_gap_eV": 1.23, "stable_charges": [1, -1], "further_charges_may_be_stable": true, "transition_levels": [{"charges": "+1/-1", "above_valence_band_eV": 0.63, "below_conduction_band_eV": 0.59}], "formation_energy_with_fermi_level_at_valence_band_top_eV": {"+1": 0.16, "-1": 1.43, "-2": 3.39}, "formation_energy_with_fermi_level_in_mid_gap_eV": 0.77, "growth_for_these_energies": {"favours_the_defect": "most", "chemical_potentials_from_elements_at_0_K_eV": {"H": -0.71}, "in_equilibrium_with": ["H₂ gas at 1000 K and 1 bar"]}}, "ground_state": {"method": "r²SCAN+rVV10", "program": "our DFT code", "energy_above_hull_meV_per_atom": 0, "magnetic_order": "none"}, "notes_on_the_results": {"notes": ["Aligned by the mean electrostatic potential, HSE06's valence-band top lies 0.28 eV below r²SCAN+rVV10's, and its conduction-band bottom 0.13 eV above r²SCAN+rVV10's, whose gap is 0.83 eV with the supercell's settings. These values leave out spin–orbit coupling, which hardly changes the ground state's gap. Unless it is said below, a deep level stays put while those edges move, so its depth changes by that edge's shift.", "The level (+1/−1) is where those two charges cross, but the charge 0 may be stable between them, since no state was found that holds its hole, but with a calculated band mass of 2.4 free-electron masses that would be bound too tightly for a hydrogen-like model. The charge of +1 may not be stable at all, since the state at a charge of 0 may lie lower.", "At a charge of +1, it has 1 P at 1.45 Å. At a charge of −1, it has 4 K at 2.56 to 3.03 Å.", "These further numbers aren't settled. By r²SCAN+rVV10's own states, at +1, 0, −1 and −2, the metastable (0/−1) lies 0.03 eV above the valence-band top.", "At a charge of −2, where it isn't stable, the last carriers may be the band's own, which only so small a cell holds near the defect. Only its likeliest places were calculated, so a lower one may have been missed. Only the nearest neighbours are listed, so longer bonds may be left out.", "The remaining notes are on the crystal's structure and ground state.", "At its size, the gap in r²SCAN+rVV10 is typically 20 to 40% too narrow, by our tests, and can be under half the real one."]}, "run_times": {"this_property": ["Our DFT code, r²SCAN single point, 2 runs (16 atoms): 14 s (32 k-points) and 22 s (98 k-points) on 4 vCPUs (AMD EPYC).", "Our DFT code, r²SCAN single point with band energies (16 atoms, 72 k-points, bands at 47 k-points): 10 s on 16 vCPUs (AMD EPYC).", "Our DFT code, r²SCAN single point with band energies (16 atoms, 72 k-points, bands at 8 k-points): 22 s on 4 vCPUs (AMD EPYC).", "Our DFT code, HSE06 single point with band energies (16 atoms, 50 k-points, bands at 1 k-point): 73 s on 32 vCPUs (AMD EPYC).", "Our DFT code, r²SCAN single point with band energies (16 atoms, 54 k-points, bands at 4 k-points): 12 s on 4 vCPUs (AMD EPYC).", "Our DFT code, r²SCAN DFPT Γ-point phonons, permittivity and Born charges with their ground state (16 atoms, 72 k-points, further k-points of its own for the field's response): 91 s on 16 vCPUs (AMD EPYC).", "Our DFT code, r²SCAN DFPT Γ-point phonons with their ground state (16 atoms, 243 k-points): 1.7 min on 16 vCPUs (AMD EPYC).", "pydefect, finite-size charge corrections, 17 runs: 2 to 4 s each on 4 vCPUs (AMD EPYC), summing to 49 s.", "Its runs, timed or not, include those on the perfect crystal, and any on an element, but not those behind its hull of competing phases."]}}